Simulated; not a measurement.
{"subject": "A step of wet etching: the Si–Si bond of SiH₂(SiH₃)–SiH₃, attacked in water by water, with 6 further water molecules", "context": "The cluster is a free molecule that stands for one site of silicon, with no lattice to hold it. The etchant is met in rinses and every aqueous bath. Clusters and etchants are crossed systematically, so this needn't be a workable etch, and one step's rate isn't a film's etch rate.", "cluster_smiles": "[SiH3][SiH2:1][SiH3:2]", "etchant_smiles": "[OH2:3]", "numbered_atoms": "1 is the centre, 2 leaves it, and 3 or an atom like it attacks. Protons on N, O, S and halogens are free to move, so the names are of the starting forms.", "total_charge": 0, "method": {"search": "A learned potential (OrbMol-v2), with a correction for the solvent that we fitted to DFT, searched at random for the complexes, intermediates and saddles, with protons passing directly or by way of the other molecules. It kept only paths on which the named etchant breaks the named bond, though a water may bind the centre too, and which leave the cluster's other bonds whole. So an attack by another of the molecules, on another bond or on a capping group may be faster. Most of that search ran on a quicker network that we taught to copy the potential, which then refined the lowest. All structures are closed shells, so no path by way of radicals, or of the solid's own electrons and holes, was searched.", "structures_and_vibrations": "B3LYP-D4 in PySCF, in a C-PCM continuum of water with SMD's radii (but at least 2 Å for metals), then converged the lowest candidates, followed each saddle downhill to both its ends by relaxations in short steps, and gave the vibrations, by differences of its forces. Its basis is def2-SVP on H to F, and def2-TZVP on heavier atoms without the main groups' f functions, with diffuse functions on N, chalcogens and halogens. Every structure, vibration and energy here is from DFT or beyond. ", "energies": "Final energies are single points by PySCF, in the def2-TZVPD basis with density fitting, in SMD's continuum of water at 25 °C, with SMD18's radii for Br and I and at least 2 Å for each metal. Elements past Kr have def2's scalar-relativistic core potentials, and there is no other relativity, no spin–orbit coupling and no counterpoise correction. The second continuum is C-PCM, with 1.2 times the van der Waals radii (1.32 Å for H, and at least 2.4 Å for metals) and no surface tensions. The values in a vacuum are on the same structures. There most ions with two or more negative charges don't bind their last electrons, which only the basis holds in. CCSD(T) is a composite estimate of its basis limit in a vacuum, with ωB97M-V's solvation energy added: Hartree–Fock in quadruple zeta, MP2's correlation extrapolated from triple and quadruple zeta (both by PySCF), and Psi4's DLPNO-CCSD(T) less its local MP2 in triple zeta, with its normal cut-offs, but for a tight one on pairs and looser ones on triples. The bases are jun-cc-pV(n+d)Z for H, B to F and Al to Cl, cc-pwCVnZ for the d block, and aug-cc-pwCVnZ less its highest diffuse shell for the heavier p block, with core potentials from Cu on. The d block's outer cores and the heavier p block's d shells are correlated, and other cores are frozen. On 14 small reactions of ours, the local approximation was 0.014 eV (0.6% of their mean size) from canonical CCSD(T) on average, and at most 0.04 eV (3%), and bound every complex a little too weakly.", "charges_and_bond_orders": "Charges, Wiberg's bond orders (both in intrinsic atomic orbitals) and frontier levels are ωB97M-V's in SMD. Atoms are numbered by their lines in that point's own structure, and angles are in degrees.", "free_energies": "A free energy adds to each method's energy the zero-point and thermal terms of a rigid rotor and harmonic oscillator, with Grimme's free-rotor entropy for soft modes, at 1 mol/L. Each state is the lowest arrangement that was found for it, with no symmetry number or entropy of conformers, so values are for one bond. Changes of conformer and of hydrogen bonds, the moves of protons away from an intermediate's centre or within the reactants' and products' complexes, and a metal's uptake of water are all taken to be fast.", "barriers_and_rates": "The barrier is the largest rise in free energy along the path, from the separate reactants, their complex, or any intermediate that is reached before that rise's top. B3LYP-D4, with estimated thermal terms, judges which minima off the path are so reached. But where such a minimum seemed deep enough to raise the barrier, and its way in lay within about 30 kJ/mol of that top, ωB97M-V at 25 °C settles it for all methods. Every method's barrier is along the path that is lowest by ωB97M-V, which needn't be its own lowest. Rates are Eyring's, with no tunnelling or recrossing. The continuum is that of pure water at 25 °C at every temperature, which is a rough stand-in for a hot or concentrated bath, and its own entropy is counted in the energy. Bringing molecules together costs a gas's entropy here, so a barrier from the separate reactants probably grows too fast with temperature, by roughly 15 kJ/mol in 100 K, and these rates give no reliable activation energy."}, "known_errors": "These calculations missed their check against measurements, in every method. On 31 measured rates of molecules in water, ωB97M-V's barriers are 13 kJ/mol (17%) off on average, which is over a hundredfold in rate. It orders 49 of 53 clearly different pairs of molecules' rates rightly, but its differences are about as far off as the measured ones are large. Against 19 etch rates of Si, Ge and their compounds, each taken as one site's barrier, it's 27 kJ/mol (30%) off, and orders only 16 of 21 clear pairs rightly, so it doesn't predict selectivities. Its 22 activation energies are 30 kJ/mol (51%) too low on average. No molecule tested an oxidation, fluoride's attack on Si, or any bond of Si or Ge but Si–O, and nothing tested HfO₂, ZrO₂, a low-k film or any III–V compound but AlN. For Si–Si and Si–H bonds, ωB97M-V's barriers are 4 kJ/mol (5%) off on average against five etch rates of silicon, in baths with no oxidant. In our own tests, three new searches in place of the one, with an earlier and less thorough way of following them up, moved 102 barriers by 4 kJ/mol (6%) on average, 13 of them by over 10, and by at most 26. Converging and vibrating the structures again in a triple-zeta basis on every atom moved 21 smaller cases' barriers by 1.2 kJ/mol (1.4%) on average, and by at most 4. The forces leave out the grid's response. Adding it, on a finer grid, moved 34 structures' free energies by 0.3 kJ/mol on average (0.4% of a typical barrier), and by at most 3.", "separate_reactants": {"about": "The zero of every level is the cluster alone at 1 mol/L, and the etchant together with its waters at 7.9 mol/L, which is pure water's 55.3 shared among such clusters, each in the continuum.", "cluster": {"centre": "Si2", "centre's_charge": 0.2, "centre's_neighbours": [{"atoms": "Si2–Si3", "group": "SiH₃, which leaves", "length_ang": 2.348, "bond_order": 1.01, "charge": 0.4}, {"atoms": "Si2–Si1", "group": "SiH₃", "length_ang": 2.347, "bond_order": 1.01, "charge": 0.4, "angle_from_the_leaving_atom": 111}, {"atoms": "Si2–H7", "group": "H", "length_ang": 1.489, "bond_order": 0.96, "charge": -0.11, "angle_from_the_leaving_atom": 110}, {"atoms": "Si2–H8", "group": "H", "length_ang": 1.489, "bond_order": 0.96, "charge": -0.11, "angle_from_the_leaving_atom": 110}], "highest_filled_eV": -9.796, "lowest_empty_eV": 1.121}, "etchant_with_its_waters": {"molecules": "7 H₂O", "highest_filled_eV": -11.264}}, "mechanism": "direct: no adduct of the new group was found to lie on the path", "lowest_path_found": [{"point": "the reactants' complex", "molecules": "Si₃H₈ + 7 H₂O", "free_energy_at_25_C_kJ_per_mol": {"ωB97M-V": 22.5, "PBE0-D3(BJ)": 21.8, "r²SCAN-D4": 23.6, "LC-ωPBE-D3(BJ)": 18.8, "ωB97M-V in C-PCM": 28.3}, "energy_without_thermal_terms_by_ωB97M-V_kJ_per_mol": -20.0, "centre": "Si2", "centre's_charge": 0.18, "centre's_neighbours": [{"atoms": "Si2–Si3", "group": "SiH₃, which leaves", "length_ang": 2.346, "bond_order": 1.01, "charge": 0.4}, {"atoms": "Si2–Si1", "group": "SiH₃", "length_ang": 2.346, "bond_order": 1.01, "charge": 0.4, "angle_from_the_leaving_atom": 111}, {"atoms": "Si2–H14", "group": "H", "length_ang": 1.481, "bond_order": 0.96, "charge": -0.11, "angle_from_the_leaving_atom": 110}, {"atoms": "Si2–H15", "group": "H", "length_ang": 1.49, "bond_order": 0.96, "charge": -0.11, "angle_from_the_leaving_atom": 109}]}, {"point": "saddle 1", "what": "Between the two ends of its descents, Si2–O7 forms, Si2–Si3 breaks, H25 moves from O7 to O10 and H31 moves from O10 to O5.", "unstable_mode_per_cm": "79i", "that_mode_mostly_changes": ["Si2–Si3"], "free_energy_at_25_C_kJ_per_mol": {"ωB97M-V": 119.4, "PBE0-D3(BJ)": 114.8, "r²SCAN-D4": 115.3, "LC-ωPBE-D3(BJ)": 125.4, "ωB97M-V in C-PCM": 137.8}, "energy_without_thermal_terms_by_ωB97M-V_kJ_per_mol": 78.9, "centre": "Si2", "centre's_charge": 0.67, "centre's_neighbours": [{"atoms": "Si2–Si3", "group": "SiH₃, which leaves", "length_ang": 2.836, "bond_order": 0.49, "charge": -0.06}, {"atoms": "Si2–Si1", "group": "SiH₃", "length_ang": 2.334, "bond_order": 0.97, "charge": 0.3, "angle_from_the_leaving_atom": 81}, {"atoms": "Si2–O7", "group": "OH", "length_ang": 1.752, "bond_order": 0.53, "charge": -0.93, "hydrogen_bonds_accepted": 1, "angle_from_the_leaving_atom": 175}, {"atoms": "Si2–H14", "group": "H", "length_ang": 1.489, "bond_order": 0.9, "charge": -0.17, "angle_from_the_leaving_atom": 78}, {"atoms": "Si2–H15", "group": "H", "length_ang": 1.486, "bond_order": 0.89, "charge": -0.18, "angle_from_the_leaving_atom": 83}], "other_changing_bonds": [{"atoms": "O5–H31", "length_ang": 1.072, "bond_order": 0.57}, {"atoms": "O10–H31", "length_ang": 1.414, "bond_order": 0.26}], "other_imaginary_modes_counted_as_real_per_cm": ["16i"]}, {"point": "intermediate 1", "what": "an intermediate with the bond broken and a new group on the centre", "molecules": "Si₂H₆O + SiH₃⁻ + H₃O⁺ + 5 H₂O", "free_energy_at_25_C_kJ_per_mol": {"ωB97M-V": 115.0, "PBE0-D3(BJ)": 107.7, "r²SCAN-D4": 102.8, "LC-ωPBE-D3(BJ)": 124.7, "ωB97M-V in C-PCM": 121.6}, "energy_without_thermal_terms_by_ωB97M-V_kJ_per_mol": 72.1, "centre": "Si2", "centre's_charge": 0.83, "centre's_neighbours": [{"atoms": "Si2–Si3", "group": "SiH₃, which leaves", "length_ang": 4.121, "bond_order": 0, "charge": -0.18}, {"atoms": "Si2–Si1", "group": "SiH₃", "length_ang": 2.352, "bond_order": 0.98, "charge": 0.34, "angle_from_the_leaving_atom": 68}, {"atoms": "Si2–O6", "group": "OH", "length_ang": 1.669, "bond_order": 0.74, "charge": -0.88, "hydrogen_bonds_accepted": 2, "angle_from_the_leaving_atom": 44}, {"atoms": "Si2–H14", "group": "H", "length_ang": 1.487, "bond_order": 0.92, "charge": -0.17, "angle_from_the_leaving_atom": 129}, {"atoms": "Si2–H15", "group": "H", "length_ang": 1.488, "bond_order": 0.91, "charge": -0.17, "angle_from_the_leaving_atom": 122}]}, {"point": "saddle 2", "what": "Between the two ends of its descents, H23 moves from O6 to Si3.", "unstable_mode_per_cm": "544i", "that_mode_mostly_changes": ["Si3–H23", "O6–H23"], "free_energy_at_25_C_kJ_per_mol": {"ωB97M-V": 113.4, "PBE0-D3(BJ)": 103.7, "r²SCAN-D4": 96.7, "LC-ωPBE-D3(BJ)": 121.1, "ωB97M-V in C-PCM": 118.7}, "energy_without_thermal_terms_by_ωB97M-V_kJ_per_mol": 77.5, "note": "By ωB97M-V, with the thermal terms, it lies under a neighbouring minimum, and so is no barrier from that side.", "centre": "Si2", "centre's_charge": 0.83, "centre's_neighbours": [{"atoms": "Si2–Si3", "group": "SiH₃, which leaves", "length_ang": 4.084, "bond_order": 0, "charge": -0.09}, {"atoms": "Si2–Si1", "group": "SiH₃", "length_ang": 2.354, "bond_order": 0.97, "charge": 0.33, "angle_from_the_leaving_atom": 69}, {"atoms": "Si2–O6", "group": "OH", "length_ang": 1.66, "bond_order": 0.76, "charge": -0.9, "hydrogen_bonds_accepted": 2, "angle_from_the_leaving_atom": 43}, {"atoms": "Si2–H14", "group": "H", "length_ang": 1.489, "bond_order": 0.91, "charge": -0.17, "angle_from_the_leaving_atom": 123}, {"atoms": "Si2–H15", "group": "H", "length_ang": 1.489, "bond_order": 0.91, "charge": -0.17, "angle_from_the_leaving_atom": 128}], "other_changing_bonds": [{"atoms": "Si3–H23", "length_ang": 1.951, "bond_order": 0.42}, {"atoms": "O6–H23", "length_ang": 1.139, "bond_order": 0.49}]}, {"point": "the products' complex", "molecules": "Si₂H₆O + SiH₄ + 6 H₂O", "free_energy_at_25_C_kJ_per_mol": {"ωB97M-V": -40.6, "PBE0-D3(BJ)": -24.4, "r²SCAN-D4": -33.7, "LC-ωPBE-D3(BJ)": -32.0, "ωB97M-V in C-PCM": -39.7}, "energy_without_thermal_terms_by_ωB97M-V_kJ_per_mol": -78.8, "centre": "Si2", "centre's_charge": 0.85, "centre's_neighbours": [{"atoms": "Si2–Si3", "group": "SiH₄, which leaves", "length_ang": 4.15, "bond_order": 0, "charge": 0.57}, {"atoms": "Si2–Si1", "group": "SiH₃", "length_ang": 2.354, "bond_order": 0.97, "charge": 0.34}, {"atoms": "Si2–O6", "group": "OH", "length_ang": 1.657, "bond_order": 0.75, "charge": -0.89, "hydrogen_bonds_accepted": 1}, {"atoms": "Si2–H14", "group": "H", "length_ang": 1.489, "bond_order": 0.91, "charge": -0.17}, {"atoms": "Si2–H15", "group": "H", "length_ang": 1.485, "bond_order": 0.93, "charge": -0.16}]}], "barrier": {"at_25_C_kJ_per_mol": {"ωB97M-V": 119.4, "PBE0-D3(BJ)": 114.8, "r²SCAN-D4": 115.3, "LC-ωPBE-D3(BJ)": 125.4, "ωB97M-V in C-PCM": 137.8}, "range_over_the_methods_kJ_per_mol": 23.0, "that_range_as_percent_of_ωB97M-V's_barrier": 19, "by_ωB97M-V_it_runs": "from the separate reactants to saddle 1", "its_parts_by_ωB97M-V_kJ_per_mol": {"energy_in_a_vacuum": 188.0, "the_continuum": -109.2, "zero_point_energy": -2.5, "thermal_enthalpy": 1.8, "minus_T_times_entropy": 41.2}, "the_same_rise_by_the_structures'_B3LYP-D4_kJ_per_mol": 140.3}, "rates": [{"celsius": 25, "barrier_by_ωB97M-V_kJ_per_mol": 119.4, "log10_of_the_rate_per_second_in_pure_water": {"ωB97M-V": -8.1, "PBE0-D3(BJ)": -7.3, "r²SCAN-D4": -7.4, "LC-ωPBE-D3(BJ)": -9.2, "ωB97M-V in C-PCM": -11.3}}, {"celsius": 80, "barrier_by_ωB97M-V_kJ_per_mol": 127.8, "log10_of_the_rate_per_second_in_pure_water": {"ωB97M-V": -6.0, "PBE0-D3(BJ)": -5.4, "r²SCAN-D4": -5.4, "LC-ωPBE-D3(BJ)": -7.0, "ωB97M-V in C-PCM": -8.8}}, {"celsius": 160, "barrier_by_ωB97M-V_kJ_per_mol": 140.1, "log10_of_the_rate_per_second_in_pure_water": {"ωB97M-V": -3.9, "PBE0-D3(BJ)": -3.4, "r²SCAN-D4": -3.5, "LC-ωPBE-D3(BJ)": -4.9, "ωB97M-V in C-PCM": -6.2}}], "another_path": {"mechanism": "associative: the centre takes a new group, and the bond breaks afterwards", "points": ["the reactants' complex", {"point": "saddle 3", "what": "Between the two ends of its descents, Si2–O6 forms, H19 moves from O4 to O10 and H24 moves from O6 to O4.", "unstable_mode_per_cm": "698i", "that_mode_mostly_changes": ["O10–H19", "O4–H19"], "free_energy_at_25_C_kJ_per_mol": {"ωB97M-V": 107.0, "PBE0-D3(BJ)": 93.3, "r²SCAN-D4": 90.0, "LC-ωPBE-D3(BJ)": 104.0, "ωB97M-V in C-PCM": 109.6}, "energy_without_thermal_terms_by_ωB97M-V_kJ_per_mol": 70.8, "note": "By ωB97M-V, with the thermal terms, it lies under a neighbouring minimum, and so is no barrier from that side.", "centre": "Si2", "centre's_charge": 0.44, "centre's_neighbours": [{"atoms": "Si2–Si3", "group": "SiH₃, which leaves", "length_ang": 2.467, "bond_order": 0.82, "charge": 0.2}, {"atoms": "Si2–Si1", "group": "SiH₃", "length_ang": 2.345, "bond_order": 0.97, "charge": 0.33, "angle_from_the_leaving_atom": 92}, {"atoms": "Si2–O6", "group": "OH", "length_ang": 2.006, "bond_order": 0.3, "charge": -0.83, "hydrogen_bonds_accepted": 2, "angle_from_the_leaving_atom": 175}, {"atoms": "Si2–H14", "group": "H", "length_ang": 1.492, "bond_order": 0.9, "charge": -0.17, "angle_from_the_leaving_atom": 92}, {"atoms": "Si2–H15", "group": "H", "length_ang": 1.493, "bond_order": 0.91, "charge": -0.16, "angle_from_the_leaving_atom": 92}], "other_changing_bonds": [{"atoms": "O4–H19", "length_ang": 1.195, "bond_order": 0.43}, {"atoms": "O4–H24", "length_ang": 1.067, "bond_order": 0.59}, {"atoms": "O6–H24", "length_ang": 1.427, "bond_order": 0.26}, {"atoms": "O10–H19", "length_ang": 1.223, "bond_order": 0.41}], "other_imaginary_modes_counted_as_real_per_cm": ["12i"]}, {"point": "intermediate 2", "what": "an adduct", "molecules": "Si₃H₉O⁻ + H₃O⁺ + 5 H₂O", "free_energy_at_25_C_kJ_per_mol": {"ωB97M-V": 111.0, "PBE0-D3(BJ)": 99.4, "r²SCAN-D4": 97.7, "LC-ωPBE-D3(BJ)": 111.6, "ωB97M-V in C-PCM": 115.3}, "energy_without_thermal_terms_by_ωB97M-V_kJ_per_mol": 62.2, "centre": "Si2", "centre's_charge": 0.5, "centre's_neighbours": [{"atoms": "Si2–Si3", "group": "SiH₃, which leaves", "length_ang": 2.507, "bond_order": 0.77, "charge": 0.16}, {"atoms": "Si2–Si1", "group": "SiH₃", "length_ang": 2.346, "bond_order": 0.97, "charge": 0.32, "angle_from_the_leaving_atom": 90}, {"atoms": "Si2–O6", "group": "OH", "length_ang": 1.902, "bond_order": 0.36, "charge": -0.86, "hydrogen_bonds_accepted": 2, "angle_from_the_leaving_atom": 174}, {"atoms": "Si2–H14", "group": "H", "length_ang": 1.495, "bond_order": 0.89, "charge": -0.18, "angle_from_the_leaving_atom": 89}, {"atoms": "Si2–H15", "group": "H", "length_ang": 1.497, "bond_order": 0.89, "charge": -0.17, "angle_from_the_leaving_atom": 89}]}, {"point": "saddle 4", "what": "Between the two ends of its descents, Si2–Si3 breaks.", "unstable_mode_per_cm": "74i", "that_mode_mostly_changes": ["Si2–Si3"], "free_energy_at_25_C_kJ_per_mol": {"ωB97M-V": 121.4, "PBE0-D3(BJ)": 118.0, "r²SCAN-D4": 118.2, "LC-ωPBE-D3(BJ)": 128.5, "ωB97M-V in C-PCM": 135.7}, "energy_without_thermal_terms_by_ωB97M-V_kJ_per_mol": 83.5, "centre": "Si2", "centre's_charge": 0.67, "centre's_neighbours": [{"atoms": "Si2–Si3", "group": "SiH₃, which leaves", "length_ang": 2.839, "bond_order": 0.49, "charge": -0.07}, {"atoms": "Si2–Si1", "group": "SiH₃", "length_ang": 2.334, "bond_order": 0.97, "charge": 0.3, "angle_from_the_leaving_atom": 81}, {"atoms": "Si2–O7", "group": "OH", "length_ang": 1.751, "bond_order": 0.53, "charge": -0.93, "hydrogen_bonds_accepted": 1, "angle_from_the_leaving_atom": 175}, {"atoms": "Si2–H14", "group": "H", "length_ang": 1.489, "bond_order": 0.9, "charge": -0.17, "angle_from_the_leaving_atom": 78}, {"atoms": "Si2–H15", "group": "H", "length_ang": 1.485, "bond_order": 0.89, "charge": -0.18, "angle_from_the_leaving_atom": 83}], "other_imaginary_modes_counted_as_real_per_cm": ["57i"]}, "intermediate 1", "saddle 2", "the products' complex"], "barrier_at_25_C_kJ_per_mol": {"ωB97M-V": 121.4, "PBE0-D3(BJ)": 118.0, "r²SCAN-D4": 118.2, "LC-ωPBE-D3(BJ)": 128.5, "ωB97M-V in C-PCM": 135.7}}, "net_reaction": {"about": "That bond's reaction with the neutral reagent, between separate molecules in the continuum with no explicit water, each at 1 mol/L but for water, which is pure. Against eight measured equilibria, ωB97M-V's net reactions are 28 kJ/mol (109%) too favourable for the four in which HF replaces a borate's OH, and 6 (47%) off on average for the rest.", "smiles": "O + [SiH3][SiH2][SiH3] >> O[SiH2][SiH3] + [SiH4]", "free_energy_at_25_C_kJ_per_mol": {"ωB97M-V": -72.9, "PBE0-D3(BJ)": -51.1, "r²SCAN-D4": -63.9, "LC-ωPBE-D3(BJ)": -58.8, "CCSD(T)": -66.5, "ωB97M-V in C-PCM": -77.0}, "energy_without_thermal_terms_by_ωB97M-V_kJ_per_mol": -57.0}, "other_saddles_or_held_points": {"about": "These are the structures' own B3LYP-D4 energies, with no thermal terms, above the reactants' complex. None is on the paths above.", "list": [{"between": ["the products' complex", "intermediate 2"], "is_a_saddle": true, "energy_kJ_per_mol": 114.8, "changing_bonds_ang": ["Si–Si 2.90"]}]}, "starts_in_the_search": 8741, "series": ["Si–SiH₃, with H or SiH₃ on the centre, in which what changes is the number of SiH₃ groups on the centre", "Si(SiH₃)–SiH₃, with H or OH on the centre, in which what changes is the number of OH groups on the centre", "Si(SiH₃)–SiH₃, with H or F on the centre, in which what changes is the number of F groups on the centre", "MH₂ with two M′H₃ groups, one of which leaves, in which what changes is the elements M and M′", "SiH₂(SiH₃)–SiH₃ with each etchant"], "structures_ang": {"the separate cluster": ["Si 0.111 -1.782 0.814", "Si -0.860 0.305 0.353", "Si 0.521 1.559 -1.073", "H 0.327 -2.533 -0.451", "H 1.427 -1.596 1.481", "H -0.759 -2.597 1.703", "H -2.189 0.105 -0.289", "H -1.071 1.049 1.626", "H -0.070 2.893 -1.359", "H 0.709 0.839 -2.360", "H 1.854 1.757 -0.445"], "the reactants' complex": ["Si -3.097 -1.396 0.246", "Si -1.673 0.464 0.387", "Si -1.343 1.091 2.623", "O 2.113 -0.281 1.986", "O 0.201 -2.529 -1.310", "O 0.631 -2.480 1.380", "O 2.606 1.088 -0.292", "O 1.481 -0.390 -2.373", "O 0.941 3.293 -0.690", "O 0.030 1.903 -2.886", "H -2.537 -2.535 1.020", "H -4.429 -1.058 0.816", "H -3.289 -1.828 -1.163", "H -0.368 0.155 -0.243", "H -2.284 1.605 -0.350", "H -0.340 2.183 2.733", "H -0.874 -0.067 3.427", "H -2.624 1.574 3.207", "H 2.981 -0.530 2.337", "H 2.305 0.233 1.156", "H 0.548 -3.381 -1.615", "H 0.343 -2.527 -0.328", "H 1.152 -1.672 1.625", "H -0.185 -2.428 1.899", "H 2.270 0.532 -1.033", "H 2.050 1.900 -0.337", "H 2.053 -0.705 -3.089", "H 1.026 -1.198 -2.014", "H 0.242 3.395 -0.026", "H 0.507 2.853 -1.462", "H -0.917 1.699 -2.885", "H 0.480 1.036 -2.743"], "saddle 1": ["Si 0.278 -1.529 0.183", "Si -1.439 -0.459 1.346", "Si -2.911 -2.611 0.231", "O -2.308 0.284 -2.202", "O -0.136 1.734 -2.054", "O 2.980 1.612 0.804", "O -0.665 0.933 2.077", "O 1.962 0.362 -2.790", "O 1.886 0.620 3.198", "O 0.417 2.518 0.238", "H 0.445 -2.918 0.697", "H 1.634 -0.895 0.280", "H -0.016 -1.625 -1.273", "H -1.935 -1.156 2.564", "H -2.433 0.354 0.599", "H -3.173 -2.927 -1.235", "H -4.347 -2.529 0.725", "H -2.555 -4.002 0.727", "H -2.487 -0.192 -1.371", "H -2.211 -0.415 -2.869", "H 0.655 1.175 -2.352", "H -0.964 1.151 -2.078", "H 3.226 0.882 0.214", "H 3.755 2.197 0.826", "H -0.056 1.968 0.931", "H 0.168 0.747 2.570", "H 2.558 0.305 -2.024", "H 1.726 -0.560 -2.982", "H 2.156 -0.305 3.301", "H 2.356 0.931 2.393", "H 0.067 2.056 -1.052", "H 1.367 2.294 0.375"], "intermediate 1": ["Si -4.239 -0.571 0.455", "Si -2.761 0.769 -0.791", "Si -0.778 -1.747 1.802", "O 0.273 2.472 0.922", "O 0.727 -0.079 -2.185", "O -1.173 0.538 -0.330", "O 2.870 1.552 -1.922", "O 2.276 -2.042 -1.046", "O 2.784 -0.820 1.311", "O 2.677 1.635 0.636", "H -3.965 -2.022 0.284", "H -4.200 -0.239 1.902", "H -5.621 -0.306 -0.037", "H -3.107 2.204 -0.609", "H -2.897 0.456 -2.239", "H -0.619 -3.183 1.329", "H -1.762 -1.984 2.934", "H 0.493 -1.666 2.648", "H 1.720 1.972 0.804", "H -0.031 2.498 1.843", "H 0.288 -0.248 -3.032", "H 0.008 0.163 -1.546", "H -1.032 -0.243 0.390", "H -0.297 1.794 0.475", "H 2.065 1.014 -2.137", "H 2.727 2.418 -2.334", "H 1.752 -2.849 -0.926", "H 1.671 -1.406 -1.497", "H 2.021 -1.044 1.878", "H 2.615 -1.316 0.464", "H 2.716 0.643 0.938", "H 2.800 1.639 -0.385"], "saddle 2": ["Si -4.448 -0.394 0.030", "Si -2.708 0.957 -0.800", "Si -1.287 -1.820 1.835", "O 0.361 2.282 0.984", "O 0.676 -0.516 -1.870", "O -1.224 0.473 -0.235", "O 2.447 1.473 -2.317", "O 1.979 -2.054 0.021", "O 3.569 -0.248 1.216", "O 2.763 1.943 0.185", "H -4.520 -0.374 1.515", "H -5.740 0.134 -0.495", "H -4.320 -1.805 -0.419", "H -2.961 2.373 -0.413", "H -2.715 0.899 -2.288", "H -1.420 -1.477 3.305", "H -0.035 -2.685 1.905", "H -2.326 -2.916 1.725", "H 1.800 2.079 0.533", "H -0.231 1.612 0.546", "H 0.252 -0.977 -2.610", "H -0.065 -0.138 -1.324", "H -1.251 -0.370 0.531", "H 0.261 2.132 1.937", "H 1.804 0.716 -2.266", "H 3.242 1.113 -2.740", "H 1.276 -2.292 0.653", "H 1.511 -1.554 -0.691", "H 3.016 -0.958 0.783", "H 4.489 -0.457 0.991", "H 3.119 1.070 0.604", "H 2.689 1.781 -0.828"], "the products' complex": ["Si -2.637 2.392 -0.905", "Si -2.602 0.137 -0.233", "Si -0.814 -3.408 0.976", "O 1.091 3.063 0.481", "O 0.911 -0.631 -1.709", "O -1.061 -0.374 0.096", "O 1.270 2.077 -2.074", "O 2.830 -1.916 -0.216", "O 2.540 -0.766 2.252", "O 0.340 0.844 1.923", "H -4.033 2.829 -1.183", "H -2.075 3.270 0.156", "H -1.831 2.586 -2.141", "H -3.483 -0.047 0.954", "H -3.104 -0.734 -1.325", "H -0.331 -3.304 -0.420", "H -2.239 -3.009 1.061", "H -0.700 -4.827 1.407", "H 0.639 1.657 1.447", "H 1.134 2.739 -0.454", "H 0.615 -1.125 -2.489", "H 0.130 -0.603 -1.096", "H 0.013 -2.575 1.879", "H 0.343 3.680 0.496", "H 1.141 1.100 -2.006", "H 0.510 2.391 -2.589", "H 2.600 -2.857 -0.188", "H 2.141 -1.501 -0.790", "H 3.359 -0.280 2.429", "H 2.680 -1.195 1.369", "H 1.156 0.302 2.063", "H -0.535 0.086 0.829"], "saddle 3": ["Si -2.864 -1.847 -0.772", "Si -2.240 -0.080 0.639", "Si -4.359 1.118 0.235", "O 1.079 0.677 2.198", "O 0.968 -1.139 -1.213", "O -0.442 -0.894 1.000", "O 0.904 1.531 -1.745", "O 3.608 -1.618 -0.711", "O 4.529 0.763 0.208", "O 2.214 2.006 0.529", "H -2.921 -1.353 -2.178", "H -1.975 -3.046 -0.772", "H -4.236 -2.321 -0.433", "H -1.434 1.052 0.097", "H -2.516 -0.188 2.102", "H -4.675 1.431 -1.202", "H -4.410 2.466 0.901", "H -5.605 0.436 0.729", "H 1.630 1.348 1.376", "H 0.539 1.252 2.765", "H 0.538 -1.773 -1.806", "H 0.417 -1.122 -0.370", "H -0.502 -1.726 1.496", "H 0.415 -0.003 1.713", "H 0.876 0.544 -1.663", "H -0.017 1.812 -1.634", "H 3.666 -2.315 -0.041", "H 2.639 -1.498 -0.878", "H 5.095 1.143 -0.481", "H 4.245 -0.123 -0.142", "H 3.115 1.582 0.389", "H 1.718 1.889 -0.335"], "intermediate 2": ["Si -2.878 -1.726 -0.950", "Si -2.200 -0.166 0.665", "Si -4.309 1.132 0.275", "O 1.154 0.626 2.258", "O 0.994 -1.237 -1.104", "O -0.525 -0.988 1.032", "O 0.861 1.393 -1.706", "O 3.637 -1.587 -0.511", "O 4.471 0.906 0.059", "O 2.191 2.017 0.404", "H -2.979 -1.054 -2.279", "H -2.007 -2.924 -1.150", "H -4.243 -2.241 -0.636", "H -1.411 1.030 0.239", "H -2.619 -0.372 2.087", "H -4.561 1.647 -1.119", "H -4.364 2.393 1.100", "H -5.610 0.456 0.622", "H 1.754 1.477 1.177", "H 0.643 1.156 2.888", "H 0.614 -1.906 -1.693", "H 0.405 -1.215 -0.286", "H -0.612 -1.829 1.509", "H 0.491 -0.005 1.830", "H 0.859 0.404 -1.602", "H -0.066 1.657 -1.592", "H 3.698 -2.174 0.258", "H 2.668 -1.512 -0.704", "H 4.952 1.245 -0.712", "H 4.222 -0.033 -0.169", "H 3.126 1.612 0.252", "H 1.643 1.818 -0.443"], "saddle 4": ["Si 0.636 -1.887 0.273", "Si -1.102 -0.868 1.452", "Si -2.511 -3.080 0.363", "O -2.063 -0.191 -2.073", "O 0.090 1.292 -2.004", "O 3.316 1.271 0.971", "O -0.361 0.544 2.173", "O -0.385 3.439 -3.409", "O 2.171 0.284 3.342", "O 0.745 2.050 0.270", "H 0.810 -3.298 0.723", "H 1.985 -1.247 0.415", "H 0.356 -1.915 -1.188", "H -1.579 -1.578 2.670", "H -2.121 -0.084 0.709", "H -2.667 -3.550 -1.077", "H -3.979 -2.988 0.751", "H -2.160 -4.402 1.023", "H -2.214 -0.630 -1.216", "H -1.950 -0.918 -2.706", "H -0.739 0.708 -1.994", "H -0.116 2.118 -2.554", "H 3.643 0.549 0.411", "H 4.049 1.906 1.022", "H 0.266 1.535 0.985", "H 0.468 0.379 2.680", "H -1.167 3.920 -3.093", "H -0.576 3.241 -4.341", "H 2.452 -0.636 3.460", "H 2.655 0.595 2.545", "H 0.354 1.596 -1.013", "H 1.695 1.844 0.430"]}, "run_times": ["search by a learned potential (OrbMol-v2) plus a model of solvation (32 atoms): 836 s on 32 vCPUs (Intel Xeon).", "convergence of saddles, with the descents to their ends, by B3LYP-D4 in C-PCM water, in PySCF, 6 runs (32 atoms): 730 to 1,825 s each on 8 vCPUs (AMD EPYC, Intel Xeon).", "relaxation of the lowest candidates by B3LYP-D4 in C-PCM water, in PySCF, 4 runs (32 atoms): 452 to 1,500 s each on 8 vCPUs (AMD EPYC, Intel Xeon).", "vibrations by B3LYP-D4 in C-PCM water, in PySCF, 9 runs (32 atoms): 546 to 882 s each on 32 vCPUs (AMD EPYC, Intel Xeon).", "def2-TZVPD single points in PySCF, in four functionals in SMD water, and in ωB97M-V also in C-PCM and a vacuum, 16 runs (3 to 32 atoms): 18 to 1,416 s each on 4 vCPUs (AMD EPYC, Intel Xeon).", "search by a learned potential (OrbMol-v2) plus a model of solvation, 2 runs (11 to 21 atoms): 46 to 900 s each on 16 vCPUs (AMD EPYC).", "relaxation of the lowest candidates by B3LYP-D4 in C-PCM water, in PySCF, 5 runs (3 to 21 atoms): 15 to 242 s each on 4 vCPUs (AMD EPYC).", "vibrations by B3LYP-D4 in C-PCM water, in PySCF, 4 runs (3 to 11 atoms): 7 to 121 s each on 4 vCPUs (AMD EPYC).", "vibrations by B3LYP-D4 in C-PCM water, in PySCF (21 atoms): 243 s on 16 vCPUs (AMD EPYC).", "search by a learned potential (OrbMol-v2) plus a model of solvation, 3 runs (3 to 9 atoms): 10 to 26 s each on 4 vCPUs (AMD EPYC)."]}